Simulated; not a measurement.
{"formula": "C2H9B7Sb2", "space_group": "Pna2_1", "property": "Mössbauer parameters", "of": {"nucleus": "121Sb"}, "method": {"name": "r²SCAN+rVV10", "program": "dft", "known_error": "In our tests its isomer shifts missed 16 measured ones by 0.5 mm/s on average, and its quadrupole couplings missed 83 measured ones of various elements, three of them Sb's, by 10% in the median."}, "notes": ["The parameters are for atoms at rest. Velocities are for the γ ray of 37.13 keV. The coupling is eQVzz, for the ground level's tabulated quadrupole moment Q of −543 mb (Stone, IAEA, INDC(NDS)-0833, 2021). A site's number counts its element's sites in the structure's order.", "The isomer shift is against InSb, from the density at the nucleus by a straight line that is fitted to the measured shifts of 16 sites. In our tests that line put InSb itself at +0.47 mm/s, and not at zero. How well it ranks similar crystals hasn't been tested.", "Spin–orbit coupling is left out, which can move the gradients at and beside Sb. In our tests it moved some heavy elements' by next to nothing, and Bi's in Bi₂Se₃ by over half.", "Where the asymmetry is near 1, the signs and Vzz's axis say little.", "The remaining notes are on the crystal's structure and ground state.", "In a crystal of molecules, the gap in r²SCAN+rVV10 was typically 35 to 45% narrower than by G₀W₀ in our tests."], "values": {"sites": {"Sb1": {"isomer_shift_mm_per_s": -2.58, "quadrupole_coupling_mm_per_s": 13.04, "Vzz_1e21_V_per_m2": -29.7, "asymmetry": 0.87, "Vzz_axis": "at 63° to its shortest bond (to C)"}, "Sb2": {"isomer_shift_mm_per_s": -2.95, "quadrupole_coupling_mm_per_s": -11.24, "Vzz_1e21_V_per_m2": 25.6, "asymmetry": 0.97, "Vzz_axis": "at 36° to its shortest bond (to C)"}}, "mean_isomer_shift_mm_per_s": -2.76}, "structure": {"cell": {"a": 20.336, "b": 6.595, "c": 6.52}, "sites": [["B", "4a", 0.0893, 0.1672, 0], ["B", "4a", 0.0948, 0.9193, 0.3432], ["B", "4a", 0.1075, 0.9137, 0.0665], ["B", "4a", 0.152, 0.3361, 0.1174], ["B", "4a", 0.1719, 0.0932, 0.0241], ["B", "4a", 0.1758, 0.909, 0.225], ["B", "4a", 0.2048, 0.1587, 0.2645], ["C", "4a", 0.0479, 0.0412, 0.1881], ["C", "4a", 0.1573, 0.0333, 0.4409], ["Sb", "4a", 0.0386, 0.3738, 0.2415], ["Sb", "4a", 0.1491, 0.3667, 0.4919], ["H", "4a", 0.0003, 0.0182, 0.6494], ["H", "4a", 0.0637, 0.2039, 0.84], ["H", "4a", 0.0735, 0.7715, 0.429], ["H", "4a", 0.0933, 0.783, 0.9482], ["H", "4a", 0.1732, 0.4801, 0.0308], ["H", "4a", 0.1824, 0.9666, 0.5714], ["H", "4a", 0.2068, 0.0868, 0.8783], ["H", "4a", 0.2145, 0.7743, 0.2311], ["H", "4a", 0.2382, 0.6877, 0.7943]], "relaxed_in": "r²SCAN+rVV10", "starting_structure": "a measured one from the Crystallography Open Database"}, "ground_state": {"method": "r²SCAN+rVV10", "program": "dft", "energy_above_hull_meV_per_atom": 133, "magnetic_order": "none"}, "notes_on_the_results": {"notes": ["By Löwdin's projections, Sb1's valence shell holds 1.70 s and 2.71 p electrons, of which the p orbital along the axis of Vzz holds 1.14 electrons, and the two across it 0.79 each on average; Sb2's valence shell holds 1.71 s and 2.61 p electrons, of which the p orbital along the axis of Vzz holds 0.67 electrons, and the two across it 0.97 each on average. These counts move charge from anions to cations, so they compare only between sites with like neighbours, and to about 0.03 electron. In our tests such counts followed large changes of a gradient, but not always those of about 10%. In a few test crystals an s electron was worth about −19 mm/s of shift, and a p electron +1."]}, "run_times": {"this_property": ["r²SCAN+rVV10 single point with electric field gradients (80 atoms, 50 k-points): 59 s on 16 vCPUs (Intel Xeon).", "r²SCAN+rVV10 single point (80 atoms, 50 k-points): 2.2 min on 16 vCPUs (Intel Xeon).", "Together these used 50 vCPU-minutes."]}}